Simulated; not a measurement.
{"series": "recombinative desorption, as the site's atoms change (reaction: Cl* + H* → HCl(g); crystal: Si; face: (001)-2×1; cover of the other sites: H; site: two neighbouring top atoms that aren't dimerised, of which only the first reacts)", "what_changes": "the site's atoms", "about": "These values are gathered from the members' own records, and the series may have further members that aren't given here. A pair of members is compared in the methods that have both. The methods disagree on it if two put it in opposite orders, each by more than any stated margin, and it's otherwise too close to tell if one is within that margin. Signs are counted likewise. A percentage is null where the mean size is within the margin. Agreement between methods doesn't show that they're right.", "quantities": [{"quantity": "the barrier from the lowest earlier minimum on the surface to the saddle, in eV", "methods_and_checks": ["Plane-wave PAW DFT on slabs in the DFT code, with no zero-point terms. A learned potential proposed the structures, r²SCAN+rVV10 converged them, and any other method is a single point on those. This sort of step missed our check against measurements. Against 6 measured barriers to the desorption of H₂ from Si, Ge and diamond, and of HCl and HBr from Ge, with zero-point terms added and the lowest of our mechanisms for each, r²SCAN+rVV10 was off by 0.33 eV on average (15% of their mean size), and too high in 4. On the same structures the error was 0.34 eV (15%) in HSE06-D3(BJ), 0.43 eV (19%) in rev-vdW-DF2, 0.49 eV (21%) in RPBE. Of 8 differences over 0.3 eV between those cases, r²SCAN+rVV10 had the right sign in 8, and was off by 0.63 eV (39%) on average. Most of the references rest on desorption peaks with an assumed prefactor, and are uncertain by about 15%. The largest misses, on diamond, are each for one mechanism. RPBE has no dispersion term, so can put a state that dispersion binds, as it does a large adsorbed molecule, far too high. The methods' agreement is therefore also counted without it. A value “on a cluster” is a hybrid's on the slab, corrected to the named method on a cluster that is cut from it, and so isn't independent of that hybrid's."], "members": [{"member": "with both atoms from the first of two neighbouring top atoms that aren't dimerised (GeH–Cl and GeH–H)", "r²SCAN+rVV10": 1.89, "CCSD(T) on a cluster": 2.16, "HSE06-D3(BJ)": 1.99, "rev-vdW-DF2": 1.67, "RPBE": 1.61, "ωB97M-V": 2.19}, {"member": "with both atoms from the first of two neighbouring top atoms that aren't dimerised (SiH–Cl and GeH–H)", "r²SCAN+rVV10": 2.68, "CCSD(T) on a cluster": 2.96, "HSE06-D3(BJ)": 2.69, "rev-vdW-DF2": 2.43, "RPBE": 2.32, "ωB97M-V": 2.96}, {"member": "with both atoms from the first of two neighbouring top atoms that aren't dimerised (SiH–Cl and SiH–H)", "r²SCAN+rVV10": 2.68, "CCSD(T) on a cluster": 2.96, "HSE06-D3(BJ)": 2.69, "rev-vdW-DF2": 2.43, "RPBE": 2.32, "ωB97M-V": 2.96}], "agreement": {"margin": 0.03, "all methods but CCSD(T) on a cluster and RPBE": {"on_each_member's_sign": {"agree": 3, "disagree": 0}, "on_each_pair's_order": {"agree": 2, "disagree": 0, "too_close_to_tell": 1}}, "all methods": {"on_each_member's_sign": {"agree": 3, "disagree": 0}, "on_each_pair's_order": {"agree": 2, "disagree": 0, "too_close_to_tell": 1}}, "HSE06-D3(BJ) against r²SCAN+rVV10": {"on_each_member's_sign": {"agree": 3, "disagree": 0}, "on_each_pair's_order": {"agree": 2, "disagree": 0, "too_close_to_tell": 1}, "mean_difference": 0.04, "mean_absolute_difference_as_percent_of_the_mean_size": 1.7, "mean_absolute_difference_in_changes_between_members_as_percent_of_their_mean_size": 11.4}, "rev-vdW-DF2 against r²SCAN+rVV10": {"on_each_member's_sign": {"agree": 3, "disagree": 0}, "on_each_pair's_order": {"agree": 2, "disagree": 0, "too_close_to_tell": 1}, "mean_difference": -0.24, "mean_absolute_difference_as_percent_of_the_mean_size": 9.9, "mean_absolute_difference_in_changes_between_members_as_percent_of_their_mean_size": 3.8}, "ωB97M-V against r²SCAN+rVV10": {"on_each_member's_sign": {"agree": 3, "disagree": 0}, "on_each_pair's_order": {"agree": 2, "disagree": 0, "too_close_to_tell": 1}, "mean_difference": 0.287, "mean_absolute_difference_as_percent_of_the_mean_size": 11.9, "mean_absolute_difference_in_changes_between_members_as_percent_of_their_mean_size": 2.5}, "CCSD(T) on a cluster against r²SCAN+rVV10": {"on_each_member's_sign": {"agree": 3, "disagree": 0}, "on_each_pair's_order": {"agree": 2, "disagree": 0, "too_close_to_tell": 1}, "mean_difference": 0.277, "mean_absolute_difference_as_percent_of_the_mean_size": 11.4, "mean_absolute_difference_in_changes_between_members_as_percent_of_their_mean_size": 1.3}, "RPBE against r²SCAN+rVV10": {"on_each_member's_sign": {"agree": 3, "disagree": 0}, "on_each_pair's_order": {"agree": 2, "disagree": 0, "too_close_to_tell": 1}, "mean_difference": -0.333, "mean_absolute_difference_as_percent_of_the_mean_size": 13.8, "mean_absolute_difference_in_changes_between_members_as_percent_of_their_mean_size": 10.1}}}, {"quantity": "the largest rise on the whole way from the reactants to the products, any desorption included, in eV", "methods_and_checks": ["Plane-wave PAW DFT on slabs in the DFT code, with no zero-point terms. A learned potential proposed the structures, r²SCAN+rVV10 converged them, and any other method is a single point on those. This sort of step missed our check against measurements. Against 6 measured barriers to the desorption of H₂ from Si, Ge and diamond, and of HCl and HBr from Ge, with zero-point terms added and the lowest of our mechanisms for each, r²SCAN+rVV10 was off by 0.33 eV on average (15% of their mean size), and too high in 4. On the same structures the error was 0.34 eV (15%) in HSE06-D3(BJ), 0.43 eV (19%) in rev-vdW-DF2, 0.49 eV (21%) in RPBE. Of 8 differences over 0.3 eV between those cases, r²SCAN+rVV10 had the right sign in 8, and was off by 0.63 eV (39%) on average. Most of the references rest on desorption peaks with an assumed prefactor, and are uncertain by about 15%. The largest misses, on diamond, are each for one mechanism. RPBE has no dispersion term, so can put a state that dispersion binds, as it does a large adsorbed molecule, far too high. The methods' agreement is therefore also counted without it. A value “on a cluster” is a hybrid's on the slab, corrected to the named method on a cluster that is cut from it, and so isn't independent of that hybrid's."], "members": [{"member": "with both atoms from the first of two neighbouring top atoms that aren't dimerised (GeH–Cl and GeH–H)", "r²SCAN+rVV10": 1.89, "CCSD(T) on a cluster": 2.16, "HSE06-D3(BJ)": 1.99, "rev-vdW-DF2": 1.67, "RPBE": 1.61, "ωB97M-V": 2.19}, {"member": "with both atoms from the first of two neighbouring top atoms that aren't dimerised (SiH–Cl and GeH–H)", "r²SCAN+rVV10": 2.68, "CCSD(T) on a cluster": 2.96, "HSE06-D3(BJ)": 2.69, "rev-vdW-DF2": 2.43, "RPBE": 2.32, "ωB97M-V": 2.96}, {"member": "with both atoms from the first of two neighbouring top atoms that aren't dimerised (SiH–Cl and SiH–H)", "r²SCAN+rVV10": 2.68, "CCSD(T) on a cluster": 2.96, "HSE06-D3(BJ)": 2.69, "rev-vdW-DF2": 2.43, "RPBE": 2.32, "ωB97M-V": 2.96}], "agreement": {"margin": 0.03, "all methods but CCSD(T) on a cluster and RPBE": {"on_each_member's_sign": {"agree": 3, "disagree": 0}, "on_each_pair's_order": {"agree": 2, "disagree": 0, "too_close_to_tell": 1}}, "all methods": {"on_each_member's_sign": {"agree": 3, "disagree": 0}, "on_each_pair's_order": {"agree": 2, "disagree": 0, "too_close_to_tell": 1}}, "HSE06-D3(BJ) against r²SCAN+rVV10": {"on_each_member's_sign": {"agree": 3, "disagree": 0}, "on_each_pair's_order": {"agree": 2, "disagree": 0, "too_close_to_tell": 1}, "mean_difference": 0.04, "mean_absolute_difference_as_percent_of_the_mean_size": 1.7, "mean_absolute_difference_in_changes_between_members_as_percent_of_their_mean_size": 11.4}, "rev-vdW-DF2 against r²SCAN+rVV10": {"on_each_member's_sign": {"agree": 3, "disagree": 0}, "on_each_pair's_order": {"agree": 2, "disagree": 0, "too_close_to_tell": 1}, "mean_difference": -0.24, "mean_absolute_difference_as_percent_of_the_mean_size": 9.9, "mean_absolute_difference_in_changes_between_members_as_percent_of_their_mean_size": 3.8}, "ωB97M-V against r²SCAN+rVV10": {"on_each_member's_sign": {"agree": 3, "disagree": 0}, "on_each_pair's_order": {"agree": 2, "disagree": 0, "too_close_to_tell": 1}, "mean_difference": 0.287, "mean_absolute_difference_as_percent_of_the_mean_size": 11.9, "mean_absolute_difference_in_changes_between_members_as_percent_of_their_mean_size": 2.5}, "CCSD(T) on a cluster against r²SCAN+rVV10": {"on_each_member's_sign": {"agree": 3, "disagree": 0}, "on_each_pair's_order": {"agree": 2, "disagree": 0, "too_close_to_tell": 1}, "mean_difference": 0.277, "mean_absolute_difference_as_percent_of_the_mean_size": 11.4, "mean_absolute_difference_in_changes_between_members_as_percent_of_their_mean_size": 1.3}, "RPBE against r²SCAN+rVV10": {"on_each_member's_sign": {"agree": 3, "disagree": 0}, "on_each_pair's_order": {"agree": 2, "disagree": 0, "too_close_to_tell": 1}, "mean_difference": -0.333, "mean_absolute_difference_as_percent_of_the_mean_size": 13.8, "mean_absolute_difference_in_changes_between_members_as_percent_of_their_mean_size": 10.1}}}, {"quantity": "the reaction energy, in eV", "methods_and_checks": ["Plane-wave PAW DFT on slabs in the DFT code, with no zero-point terms. A learned potential proposed the structures, r²SCAN+rVV10 converged them, and any other method is a single point on those. This sort of step missed our check against measurements. Against 6 measured barriers to the desorption of H₂ from Si, Ge and diamond, and of HCl and HBr from Ge, with zero-point terms added and the lowest of our mechanisms for each, r²SCAN+rVV10 was off by 0.33 eV on average (15% of their mean size), and too high in 4. On the same structures the error was 0.34 eV (15%) in HSE06-D3(BJ), 0.43 eV (19%) in rev-vdW-DF2, 0.49 eV (21%) in RPBE. Of 8 differences over 0.3 eV between those cases, r²SCAN+rVV10 had the right sign in 8, and was off by 0.63 eV (39%) on average. Most of the references rest on desorption peaks with an assumed prefactor, and are uncertain by about 15%. The largest misses, on diamond, are each for one mechanism. RPBE has no dispersion term, so can put a state that dispersion binds, as it does a large adsorbed molecule, far too high. The methods' agreement is therefore also counted without it. A value “on a cluster” is a hybrid's on the slab, corrected to the named method on a cluster that is cut from it, and so isn't independent of that hybrid's."], "members": [{"member": "with both atoms from the first of two neighbouring top atoms that aren't dimerised (GeH–Cl and GeH–H)", "r²SCAN+rVV10": 1.49, "CCSD(T) on a cluster": 1.6, "HSE06-D3(BJ)": 1.49, "rev-vdW-DF2": 1.23, "RPBE": 0.84, "ωB97M-V": 1.6}, {"member": "with both atoms from the first of two neighbouring top atoms that aren't dimerised (SiH–Cl and GeH–H)", "r²SCAN+rVV10": 2.35, "CCSD(T) on a cluster": 2.5, "HSE06-D3(BJ)": 2.33, "rev-vdW-DF2": 2.1, "RPBE": 1.7, "ωB97M-V": 2.5}, {"member": "with both atoms from the first of two neighbouring top atoms that aren't dimerised (SiH–Cl and SiH–H)", "r²SCAN+rVV10": 2.48, "CCSD(T) on a cluster": 2.57, "HSE06-D3(BJ)": 2.45, "rev-vdW-DF2": 2.24, "RPBE": 1.85, "ωB97M-V": 2.58}], "agreement": {"margin": 0.03, "all methods but CCSD(T) on a cluster and RPBE": {"on_each_member's_sign": {"agree": 3, "disagree": 0}, "on_each_pair's_order": {"agree": 3, "disagree": 0}}, "all methods": {"on_each_member's_sign": {"agree": 3, "disagree": 0}, "on_each_pair's_order": {"agree": 3, "disagree": 0}}, "HSE06-D3(BJ) against r²SCAN+rVV10": {"on_each_member's_sign": {"agree": 3, "disagree": 0}, "on_each_pair's_order": {"agree": 3, "disagree": 0}, "mean_difference": -0.0167, "mean_absolute_difference_as_percent_of_the_mean_size": 0.8, "mean_absolute_difference_in_changes_between_members_as_percent_of_their_mean_size": 3.0}, "rev-vdW-DF2 against r²SCAN+rVV10": {"on_each_member's_sign": {"agree": 3, "disagree": 0}, "on_each_pair's_order": {"agree": 3, "disagree": 0}, "mean_difference": -0.25, "mean_absolute_difference_as_percent_of_the_mean_size": 11.9, "mean_absolute_difference_in_changes_between_members_as_percent_of_their_mean_size": 2.0}, "ωB97M-V against r²SCAN+rVV10": {"on_each_member's_sign": {"agree": 3, "disagree": 0}, "on_each_pair's_order": {"agree": 3, "disagree": 0}, "mean_difference": 0.12, "mean_absolute_difference_as_percent_of_the_mean_size": 5.7, "mean_absolute_difference_in_changes_between_members_as_percent_of_their_mean_size": 5.1}, "CCSD(T) on a cluster against r²SCAN+rVV10": {"on_each_member's_sign": {"agree": 3, "disagree": 0}, "on_each_pair's_order": {"agree": 3, "disagree": 0}, "mean_difference": 0.117, "mean_absolute_difference_as_percent_of_the_mean_size": 5.5, "mean_absolute_difference_in_changes_between_members_as_percent_of_their_mean_size": 6.1}, "RPBE against r²SCAN+rVV10": {"on_each_member's_sign": {"agree": 3, "disagree": 0}, "on_each_pair's_order": {"agree": 3, "disagree": 0}, "mean_difference": -0.643, "mean_absolute_difference_as_percent_of_the_mean_size": 30.5, "mean_absolute_difference_in_changes_between_members_as_percent_of_their_mean_size": 2.0}}}]}